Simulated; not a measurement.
{"formula": "C9H16O5S", "space_group": "P2_1", "property": "refractive index and optical absorption", "method": {"name": "r²SCAN+rVV10 by independent particles, moved to HSE06's gap, without excitons, local fields, phonons or spin–orbit coupling", "program": "dft", "known_error": "In our tests on three crystals of molecules or rare-gas atoms the refractive index was 6 to 9% too high, partly because their relaxed cells are denser than the measured ones."}, "notes": ["The onsets rest on HSE06's gap, which is too narrow in such crystals, and leave out excitons, which lower a real edge and so take back much of that error, or reverse it. In our two tests, that gap lay 0.3 and 0.4 eV above the measured edge of absorption.", "Coordinates of k are in the reciprocal axes of the conventional cell.", "The remaining notes are on the crystal's structure and ground state.", "In a crystal of molecules, the gap in r²SCAN+rVV10 was typically 35 to 45% narrower than by G₀W₀ in our tests."], "structure": {"cell": {"a": 8.876, "b": 5.759, "c": 10.423, "beta": 106.34}, "sites": [["C", "2a", 0.0793, 0.016, 0.2712], ["C", "2a", 0.1459, 0.1189, 0.4097], ["C", "2a", 0.2036, 0.8312, 0.2725], ["C", "2a", 0.2046, 0.7437, 0.1354], ["C", "2a", 0.2456, 0, 0.7387], ["C", "2a", 0.2579, 0.9078, 0.6062], ["C", "2a", 0.2879, 0.6486, 0.6087], ["C", "2a", 0.3242, 0.1024, 0.4354], ["C", "2a", 0.344, 0.5866, 0.1432], ["H", "2a", 0.0372, 0.4409, 0.7426], ["H", "2a", 0.019, 0.1369, 0.0854], ["H", "2a", 0.0606, 0.4819, 0.1303], ["H", "2a", 0.1017, 0.2929, 0.4205], ["H", "2a", 0.1429, 0.9238, 0.7605], ["H", "2a", 0.1805, 0.6809, 0.3296], ["H", "2a", 0.184, 0.5548, 0.6161], ["H", "2a", 0.2071, 0.8893, 0.0685], ["H", "2a", 0.2277, 0.3049, 0.9782], ["H", "2a", 0.2332, 0.1885, 0.733], ["H", "2a", 0.3163, 0.5952, 0.518], ["H", "2a", 0.3485, 0.9527, 0.8199], ["H", "2a", 0.3513, 0.4477, 0.216], ["H", "2a", 0.3883, 0.26, 0.4261], ["H", "2a", 0.387, 0.6033, 0.6939], ["H", "2a", 0.4511, 0.6893, 0.176], ["O", "2a", 0.0574, 0.6286, 0.0816], ["O", "2a", 0.076, 0.1921, 0.1757], ["O", "2a", 0.1153, 0.9622, 0.5045], ["O", "2a", 0.3493, 0.9381, 0.3407], ["O", "2a", 0.3798, 0.0295, 0.5685], ["S", "2a", 0.3437, 0.4586, 0.9837]], "relaxed_in": "r²SCAN+rVV10", "starting_structure": "a measured one from the Crystallography Open Database"}, "values": {"refractive_index_at_long_wavelengths": 1.63, "electronic_permittivity": 2.65, "refractive_index_at_589_nm": 1.64, "refractive_index_at_589_nm_by_polarisation": {"at 7° from a": 1.62, "along b": 1.64, "nearly perpendicular to the ab plane": 1.66}, "birefringence_at_long_wavelengths": 0.037, "birefringence_at_589_nm": 0.039, "abbe_number": 62, "onset_of_direct_absorption_at_1_per_μm_eV": 6.28, "onset_above_band_gap_eV": 0.04, "onset_of_direct_absorption_at_10_per_μm_eV": 7.59, "direct_absorption_at_589_nm_per_μm": 0, "efficiency_of_an_ideal_solar_cell_0.5_μm_thick_by_direct_absorption_percent": 0.0}, "ground_state": {"method": "r²SCAN+rVV10", "program": "dft", "energy_above_hull_meV_per_atom": 184, "magnetic_order": "none"}, "notes_on_the_results": {"notes": ["Every transition is moved up by 0.99 eV, which makes the least direct gap 6.26 eV, as in HSE06. That is also its band gap, to within 0.02 eV.", "The transition across r²SCAN+rVV10's least direct gap, at the zone-boundary point k = (0, 0, 0.5), is weak: its Kane energy 2|p|²/m is 0.33 eV, as a mean over polarisations. The first transition at that point whose mean Kane energy is 1 eV or more lies 1.71 eV higher.", "Some polarisation reaches 1 per μm at 6.26 eV, and at 6.67 eV all of them do, a spread of 0.41 eV. The first polarisation lies along b and the last nearly perpendicular to the ab plane, 90° apart.", "Up to 13 eV, the mean ε₂, smoothed by 0.1 eV, has a peak of 0.41 at 6.6 eV.", "The remaining notes are on the crystal's structure and ground state.", "Its volume ends 5% smaller than in the measured structure from which it began. The calculation leaves out thermal and zero-point expansion."]}, "run_times": {"this_property": ["HSE06 single point with band energies (62 atoms, 12 k-points, bands at 7 k-points): 38 s on 16 vCPUs (AMD EPYC).", "r²SCAN+rVV10 single point with independent-particle optics (62 atoms, 36 k-points, 18-point k-mesh for the optics, 223 bands, k·p interpolation between the k-points): 50 s on 16 vCPUs (AMD EPYC).", "r²SCAN+rVV10 single point with independent-particle optics (62 atoms, 36 k-points, 1 k-point for the optics, 94 empty bands): 33 s on 16 vCPUs (AMD EPYC).", "Together these used 32 vCPU-minutes."]}}